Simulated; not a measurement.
{"formula": "In4Sn3Bi2", "space_group": "C2/m", "property": "optical response and colour of a metal", "method": {"name": "r²SCAN+rVV10", "program": "dft", "known_error": "In our tests on 21 metals, its reflectance near 633 nm missed the measured one by 4 percentage points in the median, but by 19 to 28 in copper, TiN and AuAl₂, and in an earlier test by 38 in VN."}, "notes": ["The spectrum is that of independent particles, without local fields or spin–orbit coupling. The free electrons' damping isn't calculated, but taken as 0.1 eV. The transitions between bands are smeared by 0.1 eV, and their lifetimes, which would smooth peaks and dips, are left out.", "A reflectance is a flat surface's at normal incidence, and the colour is that of its mirror reflection in daylight. They and ε are means over polarisations. The film is free-standing and has that mean ε, and the sunlight is AM1.5G. The sphere is far smaller than the wavelength, and a value for a range is a mean over photon energy.", "The lowest plasmon is taken as the first energy at which ε₁ rises through zero with an ε₂ under 2, or under 5 if that zero is sharp. The strongest peak of energy loss can lie far higher. Over 8 eV ε₁ often grazes zero, so the plasmon can be many eV wide, and another zero could have counted. Its energy hasn't been tested against measurement."], "structure": {"cell": {"a": 7.116, "b": 5.42, "c": 13.597, "beta": 101.58}, "sites": [["In", "4i", 0.1682, 0, 0.4485], ["In", "4i", 0.4112, 0, 0.0999], ["Sn", "2a", 0, 0, 0], ["Sn", "4i", 0.4942, 0, 0.6571], ["Bi", "4i", 0.1574, 0, 0.7735]], "relaxed_in": "r²SCAN+rVV10", "starting_structure": "a calculated one from the Alexandria database"}, "values": {"unscreened_plasma_energy_of_free_electrons_eV": 5.68, "least_unscreened_plasma_energy_over_polarisations_eV": 5.11, "polarisation_of_plasmon_and_onset": "in the direction in which the crystal conducts best", "lowest_plasmon_eV": 12.48, "interband_onset_eV": null, "reflectance_percent": {"450 nm": 80, "550 nm": 80, "633 nm": 81, "650 nm": 81}, "permittivity_at_633_nm": {"ε1": -30, "ε2": 25}, "interband_ε2": {"0.5 eV": 184, "0.75 eV": 121, "1 eV": 82, "1.25 eV": 60, "1.5 eV": 43, "2 eV": 24, "3 eV": 9.6, "5 eV": 2.6}, "plasmonic_quality_−ε1/ε2_at_633_nm": 1.2, "colour_CIELAB": {"L*": 92, "a*": 0, "b*": 0, "C*": 0}, "sunlight_absorbed_by_an_opaque_piece_percent": 19, "daylight_through_a_10_nm_film_percent": 14, "width_of_hyperbolic_range_eV": 0.0, "absorption_of_a_small_sphere_in_water_um2_per_um3": {"400 to 700 nm": 7.4, "700 to 1350 nm": 1.8}, "mean_interband_ε2_from_800_to_2500_nm": 91}, "ground_state": {"method": "r²SCAN+rVV10", "program": "dft", "energy_above_hull_meV_per_atom": 81, "magnetic_order": "none"}, "notes_on_the_results": {"notes": ["The free electrons' plasma energy is 5.68 eV (6.1 along b, 5.8 at 7° from c and 5.1 nearly perpendicular to the bc plane). The plasmon is given for light polarised in the direction in which the crystal conducts best. With the transitions between bands, the lowest plasmon lies at 12.48 eV, where that polarisation's ε₁ rises through zero and ε₂, with the free electrons' part, is 0.30.", "For light polarised in the direction in which the crystal conducts best, the ε₂ of the transitions between bands is already over 1 at 0.3 eV, the lowest energy that is looked at, so no onset is given. A clear window, in which it stays under 1 just above the plasmon, is looked for only where the plasmon lies under 5 eV.", "At 633 nm, depending on the polarisation, the reflectance runs from 75 to 84%, a contrast of 9 points.", "The absorption of a small sphere of it in water has no strong, clear peak between 0.5 and 5 eV, but rises to 118 μm² per μm³ by 5 eV. The sphere's plasmon needs ε₁ near −3.5 and a small ε₂."]}, "run_times": {"this_property": ["r²SCAN+rVV10 single point with independent-particle optics (9 atoms, 252 k-points, 135 bands, k·p interpolation between the k-points): 58 s on 16 vCPUs (AMD EPYC)."]}}